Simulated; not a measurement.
{"formula": "Nb2WSe4S2", "space_group": "P3m1", "property": "band gap", "method": {"name": "HSE06, without phonons or spin–orbit coupling", "program": "dft", "known_error": "In our one test on a magnet of a 4d or 5d metal HSE06's gap was about 2 eV wider than the measured one, and in 44 magnetic insulators of 3d metals it missed by 0.7 eV on average."}, "notes": ["Whether the gap is direct is judged in the zone of the magnetic cell, which is 4 times as large as the crystal's primitive cell and folds its bands.", "HSE06 with spin–orbit coupling isn't set up here for magnets.", "Spin–orbit coupling, which is left out, may change this gap.", "An atomic sphere holds only a third to three quarters of a 4d or 5d ion's spin.", "The remaining notes are on the crystal's structure and ground state.", "r²SCAN+rVV10 can give a metal moments that are too large, or that the real one lacks, and can choose the wrong order."], "caution": "Some of these results are doubtful; see the notes after them.", "structure": {"cell": {"a": 3.357, "c": 19.852}, "sites": [["Nb", "1a", 0, 0, 0], ["Nb", "1b", "1/3", "2/3", 0.332], ["W", "1a", 0, 0, 0.6519], ["Se", "1a", 0, 0, 0.2461], ["Se", "1a", 0, 0, 0.418], ["Se", "1b", "1/3", "2/3", 0.0859], ["Se", "1b", "1/3", "2/3", 0.914], ["S", "1b", "1/3", "2/3", 0.5761], ["S", "1b", "1/3", "2/3", 0.7277]], "relaxed_in": "r²SCAN+rVV10", "starting_structure": "a calculated one from the Alexandria database"}, "values": {"band_gap_eV": 0.31, "gap_type": "direct", "least_direct_gap_eV": 0.31, "band_gap_with_spin_orbit_eV": null, "sizes_of_the_largest_moments_within_atomic_spheres_μB": {"Nb": 0.55}}, "ground_state": {"method": "r²SCAN+rVV10", "program": "dft", "energy_above_hull_meV_per_atom": 67, "band_gap_eV": 0.0, "band_gap_with_spin_orbit_eV": 0.0, "magnetic_order": "antiferromagnetic"}, "notes_on_the_results": {"notes": ["The moments change markedly in HSE06: one on Nb is 0.55 μB and has turned over, against 0.49 μB in r²SCAN+rVV10.", "HSE06 can hold up moments and open a false gap in a compound of a 4d or 5d metal that is really a metal, as many ruthenates and molybdates are.", "The remaining notes are on the crystal's structure and ground state.", "The ground state's bands, in r²SCAN+rVV10, touch or overlap only slightly, and that functional can close a real gap."]}, "run_times": {"this_property": ["HSE06 single point with band energies, 3 runs (36 atoms, 10 k-points, spin-polarised): from 14 min (bands at 4 k-points) to 25 min (bands at 5 k-points) on 32 vCPUs (AMD EPYC), summing to 58 min.", "PBEsol+U single point, 6 runs (36 atoms, 6 k-points, spin-polarised): 94 s to 5.5 min each on 4 vCPUs (Intel Xeon), summing to 16 min.", "PBEsol+U single point (36 atoms, 6 k-points, spin-polarised): 2.9 min on 16 vCPUs (AMD EPYC).", "PBEsol+U search for the lowest filling of the orbitals (36 atoms, 6 k-points, spin-polarised, light settings): 3.7 min on 16 vCPUs (Intel Xeon).", "Together these used 34 vCPU-hours."]}}